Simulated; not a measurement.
{"material": "amorphous Ti₀.₇Si₀.₃O₂ on InAlAs₂", "family": "amorphous insulators on silicon, germanium and other cubic channels", "design": {"channel": "InAlAs2", "host": "Ti", "guest": "Si", "share": 0.3, "nitrogen": 0}, "what": "one periodic stack of amorphous Ti₀.₇Si₀.₃O₂ and InAlAs₂(001), with two interfaces", "formula": "Al24In24Ti35As40O112Si15", "method": "A stack is periodic, with two abrupt interfaces on InAlAs₂(001), and has no native oxide, interlayer, hydrogen or fixed charge. Both of the channel's faces end in Al and In. The insulator has just enough extra anions to take the electrons of the faces' cut bonds. The channel is an unstrained, ordered cell of eight atoms, and not a random alloy. The insulator was melted and quenched between the faces by the learned potential PET-MAD, with every mass set to 25 u, under restraints that keep the channel whole, its back bonds free of anions, the anions apart and the film unpolarised. Then r²SCAN relaxed it for up to about eight steps at one k-point, with the channel's inner planes held, and lined up the two sides by the potentials at their atoms. The insulator's edges are medians over 6 cells of the glass alone, which PET-MAD quenched and r²SCAN relaxed. They are from PBE0 with 1/ε∞ of exact exchange, in one snapshot of PET-MAD's zero-point and 300 K vibrations. The channel's edges are HSE06's at r²SCAN's lattice, with the valence edge raised as spin–orbit coupling raises r²SCAN's. The code is our DFT code, but for the channel's lattice and spin–orbit shift and the glass's ε∞, which are VASP's.", "check_against_measurements": {"summary": "This method failed its check, against internal photoemission from one group on 12 channels and photoemission from seven groups on silicon. Between channels, a change in the insulator's conduction edge over the channel's valence edge was 0.68 eV off (root mean square), where 0.5 was allowed and predicting no change gives 0.70. A change of insulator was 0.69 eV off for electrons, against 0.64, and 0.87 for holes, against 0.92. Without silica, both were about twice as far off as predicting no change. Against internal photoemission, the conduction edges of insulators other than silica lay 0.5 eV too low on silicon, on average, and 0.5 eV too high on germanium. Barriers for holes were 0.7 eV too high on average, and Al₂O₃'s and HfO₂'s on silicon 0.9 to 2.3 eV too high. Nine of the alloy channels weren't compared, SiGe among them. The channel's gap, which the barrier for electrons subtracts, is unchecked, as are the density, the permittivity and the bonds.", "properties": {}}, "caveats": ["The potential feels no long-range field, and it sets where the ions near the interface end up, and so the interface's dipole. Melting eight pairs again in r²SCAN moved their mean barriers by up to 0.7 eV, and the standard errors leave that out.", "A stack has a gap if r²SCAN gives it over 0.3 eV at its one k-point. The others are averaged in, and the mean is unsound if they are the majority.", "By our own rule, a cell is partly crystallised if its cations' strongest Bragg peak is over half a perfect crystal's. Glassy ones have 0.15 to 0.4 of it, and some lie between.", "The hybrid's gaps of these glasses can miss those of real films by about 2 eV either way. Silica's is 9.9 eV against a measured 8.9 (Afanas'ev and Stesmans, 2000)."], "this_stack": {"electron_barrier_ev": 0.841, "hole_barrier_ev": 3.697, "r2scan_gap_at_one_k_point_ev": 1.216}, "mean_of_all_stacks": {"electron_barrier_ev": 0.887, "hole_barrier_ev": 3.653, "percent_with_a_gap": 100.0}, "partly_crystallised": false, "strongest_bragg_peak_of_the_cations": 0.144, "mean_atom_of_the_channel_faces": {"bonds_to_insulator_anions": 2.375, "bonds_to_insulator_cations": 0.188, "bonds_along_the_face": 0.0, "share_with_under_four_bonds": 0.0}, "largest_force_left_ev_angstrom": 0.096, "quench_ps": 13.8, "structure_from_learned_potential": {"lattice_angstrom": [[11.771, 0.0, 0.0], [0.0, 11.771, 0.0], [0.0, 0.0, 32.923]], "sites_fractional": [["Al", 0.9771, 0.9783, 0.4509], ["In", 0.2775, 0.2705, 0.4395], ["Al", 0.9498, 0.5276, 0.4573], ["In", 0.2121, 0.7192, 0.4484], ["Al", 0.5069, 0.0398, 0.452], ["In", 0.7972, 0.2725, 0.4308], ["Al", 0.5191, 0.4957, 0.4447], ["In", 0.764, 0.7841, 0.4426], ["As", 0.1124, 0.3836, 0.4052], ["As", 0.3943, 0.1289, 0.3982], ["As", 0.1096, 0.8709, 0.4043], ["As", 0.3856, 0.6256, 0.4065], ["As", 0.6245, 0.3725, 0.3978], ["As", 0.9094, 0.1162, 0.3968], ["As", 0.5984, 0.8882, 0.4065], ["As", 0.8812, 0.637, 0.3985], ["Al", 0.0142, 0.2557, 0.3569], ["In", 0.2478, 0.9969, 0.3589], ["Al", 0.0023, 0.7524, 0.356], ["In", 0.2516, 0.4999, 0.3591], ["Al", 0.5056, 0.2533, 0.3547], ["In", 0.748, 0.0001, 0.3594], ["Al", 0.496, 0.7534, 0.3602], ["In", 0.7536, 0.5064, 0.3554], ["As", 0.1142, 0.125, 0.3128], ["As", 0.3858, 0.375, 0.3128], ["As", 0.1142, 0.625, 0.3128], ["As", 0.3858, 0.875, 0.3128], ["As", 0.6142, 0.125, 0.3128], ["As", 0.8858, 0.375, 0.3128], ["As", 0.6142, 0.625, 0.3128], ["As", 0.8858, 0.875, 0.3128], ["Al", 0.0, 0.0, 0.2681], ["In", 0.25, 0.25, 0.2681], ["Al", 0.0, 0.5, 0.2681], ["In", 0.25, 0.75, 0.2681], ["Al", 0.5, 0.0, 0.2681], ["In", 0.75, 0.25, 0.2681], ["Al", 0.5, 0.5, 0.2681], ["In", 0.75, 0.75, 0.2681], ["As", 0.1142, 0.375, 0.2235], ["As", 0.3858, 0.125, 0.2235], ["As", 0.1142, 0.875, 0.2235], ["As", 0.3858, 0.625, 0.2235], ["As", 0.6142, 0.375, 0.2235], ["As", 0.8858, 0.125, 0.2235], ["As", 0.6142, 0.875, 0.2235], ["As", 0.8858, 0.625, 0.2235], ["Al", 0.0, 0.25, 0.1788], ["In", 0.25, 0.0, 0.1788], ["Al", 0.0, 0.75, 0.1788], ["In", 0.25, 0.5, 0.1788], ["Al", 0.5, 0.25, 0.1788], ["In", 0.75, 0.0, 0.1788], ["Al", 0.5, 0.75, 0.1788], ["In", 0.75, 0.5, 0.1788], ["As", 0.1142, 0.125, 0.1341], ["As", 0.3858, 0.375, 0.1341], ["As", 0.1142, 0.625, 0.1341], ["As", 0.3858, 0.875, 0.1341], ["As", 0.6142, 0.125, 0.1341], ["As", 0.8858, 0.375, 0.1341], ["As", 0.6142, 0.625, 0.1341], ["As", 0.8858, 0.875, 0.1341], ["Al", 0.0002, 0.9974, 0.0899], ["In", 0.2419, 0.2568, 0.0871], ["Al", 0.9963, 0.5003, 0.0854], ["In", 0.2552, 0.7454, 0.091], ["Al", 0.4996, 0.0024, 0.0874], ["In", 0.7598, 0.2381, 0.0891], ["Al", 0.4986, 0.4992, 0.0923], ["In", 0.758, 0.7413, 0.0894], ["As", 0.1036, 0.3701, 0.0376], ["As", 0.3798, 0.1298, 0.0413], ["As", 0.1146, 0.8633, 0.0496], ["As", 0.3787, 0.6114, 0.0473], ["As", 0.6133, 0.3714, 0.0527], ["As", 0.8828, 0.1056, 0.0438], ["As", 0.6114, 0.8631, 0.0455], ["As", 0.8924, 0.6325, 0.0376], ["Al", 0.9876, 0.2252, 0.9896], ["In", 0.2212, 0.0071, 0.0039], ["Al", 0.0683, 0.784, 0.9807], ["In", 0.254, 0.4956, 0.9942], ["Al", 0.4881, 0.2807, 0.0035], ["In", 0.7915, 0.9198, 0.0028], ["Al", 0.4921, 0.7312, 0.004], ["In", 0.7145, 0.5251, 0.0103], ["O", 0.2778, 0.4716, 0.526], ["Ti", 0.9537, 0.5412, 0.82], ["O", 0.3731, 0.9112, 0.8978], ["Ti", 0.7928, 0.3554, 0.9339], ["O", 0.5474, 0.1432, 0.8873], ["O", 0.8529, 0.3217, 0.7748], ["O", 0.1955, 0.2881, 0.8792], ["O", 0.8298, 0.6913, 0.6967], ["O", 0.8581, 0.9093, 0.4633], ["O", 0.0398, 0.444, 0.7928], ["O", 0.0646, 0.0942, 0.9781], ["O", 0.6904, 0.0238, 0.6782], ["O", 0.5285, 0.6967, 0.563], ["O", 0.4721, 0.3918, 0.7568], ["Ti", 0.1421, 0.4199, 0.7529], ["O", 0.4356, 0.7893, 0.6267], ["Ti", 0.832, 0.2659, 0.8315], ["Si", 0.4322, 0.6773, 0.598], ["O", 0.1727, 0.6692, 0.9737], ["O", 0.5995, 0.8625, 0.7979], ["O", 0.1917, 0.0684, 0.5494], ["Si", 0.7175, 0.6069, 0.5027], ["O", 0.342, 0.901, 0.5607], ["O", 0.5885, 0.9194, 0.5818], ["Ti", 0.9388, 0.2634, 0.7216], ["O", 0.8016, 0.7997, 0.7708], ["Ti", 0.5019, 0.4619, 0.9354], ["Ti", 0.1359, 0.529, 0.5207], ["O", 0.7052, 0.7448, 0.5111], ["O", 0.9941, 0.6792, 0.795], ["Ti", 0.3146, 0.7812, 0.7661], ["O", 0.0906, 0.9262, 0.65], ["O", 0.7338, 0.741, 0.6056], ["O", 0.4543, 0.7156, 0.7669], ["O", 0.9864, 0.3127, 0.8615], ["O", 0.0471, 0.5898, 0.864], ["Ti", 0.0849, 0.1846, 0.8542], ["Ti", 0.0283, 0.9885, 0.9398], ["Ti", 0.8908, 0.7019, 0.7469], ["O", 0.1487, 0.898, 0.9512], ["Si", 0.7278, 0.9068, 0.7898], ["O", 0.2765, 0.0935, 0.8573], ["O", 0.8083, 0.2023, 0.4923], ["O", 0.3683, 0.1626, 0.9314], ["Ti", 0.3021, 0.9397, 0.8492], ["O", 0.4037, 0.0034, 0.4875], ["Si", 0.5615, 0.3471, 0.724], ["O", 0.454, 0.0072, 0.6558], ["O", 0.8493, 0.2607, 0.9707], ["O", 0.0784, 0.5992, 0.5639], ["O", 0.3855, 0.5682, 0.9289], ["O", 0.2632, 0.7515, 0.714], ["O", 0.6037, 0.1362, 0.4723], ["O", 0.6928, 0.5378, 0.5445], ["O", 0.9072, 0.3822, 0.4634], ["O", 0.3741, 0.5191, 0.84], ["O", 0.1645, 0.4815, 0.9315], ["Si", 0.5358, 0.7425, 0.8055], ["O", 0.3113, 0.2192, 0.5031], ["O", 0.7812, 0.9409, 0.8335], ["O", 0.0611, 0.2832, 0.9468], ["O", 0.8599, 0.1807, 0.6851], ["O", 0.1446, 0.5554, 0.7248], ["Ti", 0.8164, 0.0451, 0.7108], ["O", 0.1703, 0.8717, 0.8522], ["O", 0.5605, 0.8055, 0.9139], ["O", 0.7347, 0.0078, 0.7574], ["O", 0.0909, 0.2976, 0.7232], ["Ti", 0.1052, 0.7325, 0.837], ["Ti", 0.0538, 0.3816, 0.9092], ["O", 0.0005, 0.9853, 0.5749], ["O", 0.9213, 0.5671, 0.6275], ["O", 0.4123, 0.8194, 0.9725], ["Ti", 0.593, 0.2686, 0.8563], ["Si", 0.7046, 0.4033, 0.5518], ["O", 0.3327, 0.914, 0.7943], ["O", 0.1229, 0.9715, 0.7275], ["O", 0.6768, 0.4131, 0.737], ["Si", 0.808, 0.4312, 0.7465], ["O", 0.0448, 0.7616, 0.7113], ["Ti", 0.6548, 0.696, 0.9274], ["Ti", 0.3866, 0.6274, 0.8758], ["O", 0.6432, 0.3344, 0.5139], ["O", 0.5669, 0.1968, 0.6358], ["O", 0.4291, 0.3971, 0.4684], ["Ti", 0.6506, 0.7865, 0.5643], ["Ti", 0.4048, 0.3974, 0.8052], ["Si", 0.0455, 0.888, 0.6052], ["O", 0.2646, 0.3875, 0.7825], ["O", 0.0519, 0.06, 0.8871], ["O", 0.9995, 0.7087, 0.9357], ["O", 0.9632, 0.805, 0.8605], ["O", 0.6387, 0.3712, 0.5936], ["O", 0.9367, 0.1173, 0.7496], ["Ti", 0.0602, 0.0506, 0.7707], ["O", 0.2252, 0.7585, 0.5087], ["Ti", 0.5625, 0.1014, 0.6784], ["Ti", 0.879, 0.7756, 0.9087], ["O", 0.953, 0.8883, 0.9792], ["Ti", 0.3357, 0.2198, 0.8803], ["O", 0.4335, 0.0935, 0.5746], ["O", 0.6882, 0.2145, 0.8185], ["Si", 0.0576, 0.0642, 0.5387], ["Ti", 0.5427, 0.2117, 0.5834], ["Ti", 0.9228, 0.9684, 0.8517], ["Ti", 0.3367, 0.0599, 0.5323], ["Si", 0.2566, 0.7906, 0.5542], ["O", 0.957, 0.7847, 0.6148], ["Si", 0.5049, 0.1312, 0.9341], ["O", 0.1242, 0.1618, 0.8024], ["O", 0.7417, 0.297, 0.884], ["O", 0.0059, 0.945, 0.8034], ["O", 0.9142, 0.4448, 0.9241], ["O", 0.5903, 0.6403, 0.978], ["Ti", 0.5714, 0.4648, 0.6352], ["Ti", 0.0424, 0.6505, 0.6128], ["Ti", 0.8011, 0.6509, 0.6445], ["O", 0.9128, 0.9297, 0.699], ["Ti", 0.4526, 0.9344, 0.6071], ["O", 0.5672, 0.2113, 0.9666], ["Ti", 0.6734, 0.5409, 0.8479], ["O", 0.7654, 0.7845, 0.9523], ["O", 0.6552, 0.1474, 0.5522], ["O", 0.672, 0.4436, 0.9524], ["O", 0.686, 0.5496, 0.6508], ["O", 0.7706, 0.6731, 0.8871], ["Ti", 0.3732, 0.3557, 0.5187], ["O", 0.451, 0.7438, 0.8448], ["O", 0.4564, 0.5572, 0.6196], ["O", 0.5643, 0.2097, 0.7201], ["O", 0.427, 0.2636, 0.8333], ["O", 0.8419, 0.5552, 0.7655], ["O", 0.2341, 0.6833, 0.8819], ["O", 0.8462, 0.5913, 0.4885], ["O", 0.0549, 0.4031, 0.5195], ["O", 0.8188, 0.4755, 0.8393], ["O", 0.9093, 0.1346, 0.8357], ["O", 0.146, 0.8173, 0.5827], ["O", 0.3113, 0.6777, 0.5751], ["Si", 0.0464, 0.8999, 0.696], ["O", 0.4785, 0.3531, 0.901], ["O", 0.6322, 0.6444, 0.8112], ["O", 0.6236, 0.5729, 0.469], ["Si", 0.6771, 0.197, 0.5072], ["O", 0.5876, 0.4205, 0.8323], ["O", 0.2127, 0.7085, 0.7974], ["Si", 0.4616, 0.8857, 0.9334], ["O", 0.5234, 0.3949, 0.6796], ["O", 0.8856, 0.4071, 0.7072], ["Ti", 0.1372, 0.6285, 0.9209], ["O", 0.9994, 0.1877, 0.5413], ["O", 0.0514, 0.0213, 0.4926], ["O", 0.1495, 0.6498, 0.6527], ["O", 0.5745, 0.5742, 0.8932], ["Si", 0.1566, 0.674, 0.7009], ["O", 0.836, 0.3666, 0.5539], ["O", 0.4432, 0.3212, 0.5654], ["O", 0.8865, 0.9414, 0.909], ["O", 0.0878, 0.5871, 0.4702], ["O", 0.4193, 0.3989, 0.9814], ["Ti", 0.9319, 0.3074, 0.5171], ["O", 0.5217, 0.0014, 0.9493]]}, "structure_after_r2scan": {"lattice_angstrom": [[11.771, 0.0, 0.0], [0.0, 11.771, 0.0], [0.0, 0.0, 32.923]], "sites_fractional": [["Al", 0.9724, 0.9731, 0.4505], ["In", 0.2706, 0.2674, 0.4379], ["Al", 0.9399, 0.5227, 0.4575], ["In", 0.2048, 0.7146, 0.4502], ["Al", 0.4946, 0.0355, 0.4534], ["In", 0.7879, 0.2667, 0.4317], ["Al", 0.5079, 0.4884, 0.4435], ["In", 0.7591, 0.7808, 0.4412], ["As", 0.1067, 0.3811, 0.4054], ["As", 0.3891, 0.1252, 0.3983], ["As", 0.1068, 0.8662, 0.4047], ["As", 0.3785, 0.6245, 0.4072], ["As", 0.619, 0.3682, 0.398], ["As", 0.9043, 0.114, 0.3977], ["As", 0.5926, 0.886, 0.4074], ["As", 0.8766, 0.6336, 0.3984], ["Al", 0.0103, 0.253, 0.3569], ["In", 0.2441, 0.993, 0.3587], ["Al", 0.9997, 0.7494, 0.3561], ["In", 0.2478, 0.4968, 0.3591], ["Al", 0.5016, 0.2494, 0.3546], ["In", 0.744, 0.9973, 0.3596], ["Al", 0.4932, 0.7509, 0.3604], ["In", 0.7493, 0.5017, 0.3554], ["As", 0.1142, 0.125, 0.3128], ["As", 0.3858, 0.375, 0.3128], ["As", 0.1142, 0.625, 0.3128], ["As", 0.3858, 0.875, 0.3128], ["As", 0.6142, 0.125, 0.3128], ["As", 0.8858, 0.375, 0.3128], ["As", 0.6142, 0.625, 0.3128], ["As", 0.8858, 0.875, 0.3128], ["Al", 0.0, 0.0, 0.2681], ["In", 0.25, 0.25, 0.2681], ["Al", 0.0, 0.5, 0.2681], ["In", 0.25, 0.75, 0.2681], ["Al", 0.5, 0.0, 0.2681], ["In", 0.75, 0.25, 0.2681], ["Al", 0.5, 0.5, 0.2681], ["In", 0.75, 0.75, 0.2681], ["As", 0.1142, 0.375, 0.2235], ["As", 0.3858, 0.125, 0.2235], ["As", 0.1142, 0.875, 0.2235], ["As", 0.3858, 0.625, 0.2235], ["As", 0.6142, 0.375, 0.2235], ["As", 0.8858, 0.125, 0.2235], ["As", 0.6142, 0.875, 0.2235], ["As", 0.8858, 0.625, 0.2235], ["Al", 0.0, 0.25, 0.1788], ["In", 0.25, 0.0, 0.1788], ["Al", 0.0, 0.75, 0.1788], ["In", 0.25, 0.5, 0.1788], ["Al", 0.5, 0.25, 0.1788], ["In", 0.75, 0.0, 0.1788], ["Al", 0.5, 0.75, 0.1788], ["In", 0.75, 0.5, 0.1788], ["As", 0.1142, 0.125, 0.1341], ["As", 0.3858, 0.375, 0.1341], ["As", 0.1142, 0.625, 0.1341], ["As", 0.3858, 0.875, 0.1341], ["As", 0.6142, 0.125, 0.1341], ["As", 0.8858, 0.375, 0.1341], ["As", 0.6142, 0.625, 0.1341], ["As", 0.8858, 0.875, 0.1341], ["Al", 0.999, 0.0005, 0.0893], ["In", 0.2415, 0.2571, 0.0862], ["Al", 1.0, 0.5024, 0.0857], ["In", 0.2512, 0.7467, 0.0917], ["Al", 0.499, 0.0049, 0.089], ["In", 0.758, 0.2399, 0.0909], ["Al", 0.4978, 0.5002, 0.0922], ["In", 0.7575, 0.7442, 0.0901], ["As", 0.1134, 0.382, 0.0363], ["As", 0.3831, 0.1292, 0.041], ["As", 0.1111, 0.8637, 0.0484], ["As", 0.3796, 0.6172, 0.0475], ["As", 0.6163, 0.3729, 0.0532], ["As", 0.8868, 0.1206, 0.0432], ["As", 0.6173, 0.8751, 0.0483], ["As", 0.9007, 0.6415, 0.0394], ["Al", 0.9947, 0.2462, 0.9897], ["In", 0.2576, 0.9718, 0.0045], ["Al", 0.0658, 0.788, 0.9789], ["In", 0.2648, 0.5146, 0.9887], ["Al", 0.497, 0.2774, 0.0038], ["In", 0.7844, 0.9522, 0.0028], ["Al", 0.4943, 0.7477, 0.0094], ["In", 0.7283, 0.5279, 0.0159], ["O", 0.2716, 0.4717, 0.524], ["Ti", 0.9529, 0.5795, 0.8213], ["O", 0.3529, 0.9284, 0.9056], ["Ti", 0.8144, 0.3878, 0.9317], ["O", 0.5746, 0.1565, 0.8873], ["O", 0.8589, 0.3406, 0.7775], ["O", 0.1949, 0.2718, 0.8773], ["O", 0.8139, 0.7087, 0.6917], ["O", 0.8576, 0.8991, 0.4647], ["O", 0.0366, 0.474, 0.796], ["O", 0.0419, 0.1071, 0.9753], ["O", 0.6936, 0.054, 0.6761], ["O", 0.5162, 0.6933, 0.5604], ["O", 0.4734, 0.4052, 0.7614], ["Ti", 0.1474, 0.4434, 0.76], ["O", 0.4347, 0.7877, 0.626], ["Ti", 0.835, 0.2764, 0.8318], ["Si", 0.4249, 0.6759, 0.5972], ["O", 0.1662, 0.6708, 0.971], ["O", 0.577, 0.8937, 0.7929], ["O", 0.1781, 0.0662, 0.5516], ["Si", 0.7058, 0.6016, 0.5015], ["O", 0.3273, 0.9008, 0.564], ["O", 0.5765, 0.9196, 0.5776], ["Ti", 0.9498, 0.279, 0.7258], ["O", 0.7695, 0.8171, 0.7654], ["Ti", 0.5263, 0.478, 0.943], ["Ti", 0.125, 0.5167, 0.5209], ["O", 0.6924, 0.7406, 0.5079], ["O", 0.9622, 0.711, 0.7908], ["Ti", 0.2999, 0.7934, 0.7636], ["O", 0.073, 0.9306, 0.6491], ["O", 0.7261, 0.7431, 0.5999], ["O", 0.4389, 0.7242, 0.77], ["O", 0.9886, 0.3187, 0.861], ["O", 0.0564, 0.644, 0.8579], ["Ti", 0.0741, 0.1848, 0.853], ["Ti", 0.0276, 0.0014, 0.9396], ["Ti", 0.8604, 0.7158, 0.7435], ["O", 0.1472, 0.9083, 0.9546], ["Si", 0.7089, 0.9287, 0.7863], ["O", 0.3211, 0.0832, 0.8495], ["O", 0.7946, 0.1991, 0.4935], ["O", 0.3865, 0.1711, 0.927], ["Ti", 0.3177, 0.9241, 0.8494], ["O", 0.3918, 0.9988, 0.4895], ["Si", 0.5522, 0.3532, 0.7261], ["O", 0.4581, 0.0057, 0.6556], ["O", 0.8614, 0.2942, 0.97], ["O", 0.0711, 0.5888, 0.5646], ["O", 0.3978, 0.572, 0.9357], ["O", 0.2539, 0.7662, 0.7102], ["O", 0.5888, 0.1325, 0.4749], ["O", 0.6831, 0.5372, 0.5446], ["O", 0.8982, 0.377, 0.4645], ["O", 0.3982, 0.5574, 0.845], ["O", 0.1787, 0.4967, 0.9198], ["Si", 0.5173, 0.7746, 0.8062], ["O", 0.3, 0.2148, 0.5041], ["O", 0.765, 0.9524, 0.8307], ["O", 0.0816, 0.3005, 0.9492], ["O", 0.8771, 0.1953, 0.6873], ["O", 0.1474, 0.5689, 0.7274], ["Ti", 0.8159, 0.0652, 0.7105], ["O", 0.1738, 0.8806, 0.8553], ["O", 0.5185, 0.7863, 0.918], ["O", 0.7284, 0.0344, 0.7565], ["O", 0.0992, 0.3163, 0.7321], ["Ti", 0.0743, 0.7912, 0.8276], ["Ti", 0.0745, 0.384, 0.9072], ["O", 0.9858, 0.9755, 0.5729], ["O", 0.9156, 0.5674, 0.6283], ["O", 0.4057, 0.8478, 0.9812], ["Ti", 0.6021, 0.2919, 0.8606], ["Si", 0.6934, 0.4027, 0.5523], ["O", 0.3184, 0.9235, 0.7904], ["O", 0.1151, 0.9731, 0.7271], ["O", 0.6783, 0.4005, 0.7361], ["Si", 0.8038, 0.4399, 0.7467], ["O", 0.0339, 0.7662, 0.709], ["Ti", 0.6523, 0.7136, 0.9341], ["Ti", 0.4105, 0.6552, 0.8866], ["O", 0.6305, 0.3327, 0.5149], ["O", 0.5444, 0.2111, 0.6378], ["O", 0.4171, 0.3873, 0.4662], ["Ti", 0.6368, 0.7858, 0.5599], ["Ti", 0.4151, 0.4316, 0.8112], ["Si", 0.0297, 0.8834, 0.605], ["O", 0.2685, 0.4227, 0.7926], ["O", 0.0565, 0.0634, 0.8864], ["O", 0.9989, 0.723, 0.9333], ["O", 0.9426, 0.8304, 0.8663], ["O", 0.6278, 0.3722, 0.5943], ["O", 0.9398, 0.1295, 0.7533], ["Ti", 0.0571, 0.0484, 0.7719], ["O", 0.214, 0.7652, 0.5099], ["Ti", 0.5539, 0.1112, 0.6786], ["Ti", 0.8734, 0.8078, 0.9181], ["O", 0.9387, 0.885, 0.9724], ["Ti", 0.3391, 0.2099, 0.8757], ["O", 0.4206, 0.0933, 0.5759], ["O", 0.6925, 0.2355, 0.8194], ["Si", 0.0456, 0.059, 0.5385], ["Ti", 0.5275, 0.2134, 0.5843], ["Ti", 0.8989, 0.9823, 0.8546], ["Ti", 0.3232, 0.0594, 0.5332], ["Si", 0.2444, 0.7896, 0.5559], ["O", 0.9431, 0.7796, 0.6164], ["Si", 0.5213, 0.135, 0.9322], ["O", 0.1307, 0.1508, 0.8034], ["O", 0.7594, 0.3227, 0.8825], ["O", 0.0046, 0.9383, 0.8059], ["O", 0.9416, 0.465, 0.9201], ["O", 0.5922, 0.653, 0.9831], ["Ti", 0.5666, 0.4679, 0.6362], ["Ti", 0.0376, 0.648, 0.6125], ["Ti", 0.7969, 0.6593, 0.6398], ["O", 0.9035, 0.9393, 0.702], ["Ti", 0.4467, 0.9336, 0.6065], ["O", 0.5787, 0.205, 0.9685], ["Ti", 0.6698, 0.5708, 0.8495], ["O", 0.7337, 0.8328, 0.9538], ["O", 0.6426, 0.1489, 0.5544], ["O", 0.6996, 0.4776, 0.9539], ["O", 0.6828, 0.5556, 0.648], ["O", 0.7739, 0.6951, 0.8987], ["Ti", 0.3629, 0.3516, 0.5175], ["O", 0.4331, 0.7949, 0.8454], ["O", 0.4507, 0.5571, 0.6194], ["O", 0.5437, 0.2161, 0.7212], ["O", 0.4342, 0.2975, 0.8411], ["O", 0.8178, 0.5699, 0.7626], ["O", 0.2651, 0.7046, 0.8939], ["O", 0.8351, 0.5848, 0.4884], ["O", 0.049, 0.3891, 0.5204], ["O", 0.821, 0.5263, 0.843], ["O", 0.9087, 0.14, 0.8351], ["O", 0.131, 0.8078, 0.5847], ["O", 0.3009, 0.6772, 0.5765], ["Si", 0.0352, 0.904, 0.6956], ["O", 0.5377, 0.3728, 0.9068], ["O", 0.6181, 0.6863, 0.8187], ["O", 0.6106, 0.5632, 0.4694], ["Si", 0.6638, 0.195, 0.5087], ["O", 0.5968, 0.4469, 0.8322], ["O", 0.1849, 0.7356, 0.7932], ["Si", 0.4498, 0.895, 0.9367], ["O", 0.5164, 0.4091, 0.6828], ["O", 0.891, 0.418, 0.7098], ["Ti", 0.1381, 0.6452, 0.9146], ["O", 0.9824, 0.1798, 0.5423], ["O", 0.0457, 0.0196, 0.4921], ["O", 0.1426, 0.6464, 0.653], ["O", 0.5808, 0.5937, 0.897], ["Si", 0.1493, 0.6828, 0.7002], ["O", 0.8247, 0.365, 0.5544], ["O", 0.4316, 0.322, 0.565], ["O", 0.8699, 0.9793, 0.9102], ["O", 0.0769, 0.5818, 0.4723], ["O", 0.4369, 0.4003, 0.9821], ["Ti", 0.9189, 0.3012, 0.5178], ["O", 0.5344, 0.0012, 0.944]]}, "definitions": "The barrier for holes is the channel's valence edge less the insulator's, and that for electrons is the insulator's conduction edge less the channel's. By our own rule, the glass's valence edge passes over one filled level for every 20 anions, which in oxides usually puts it 0.2 to 0.7 eV under the highest, and with nitrogen can put it further. Its conduction edge passes over up to as many empty levels that are spread over fewer than ten atoms.", "run_times": ["r²SCAN and HSE06 on the channel's crystal in our DFT code (8 atoms): 322 s on 16 vCPUs (Intel Xeon).", "melt, quench and vibrations of the glass with PET-MAD, 6 runs (108 atoms): 1,566 to 6,342 s each on 4 vCPUs (AMD EPYC, Intel Xeon).", "r²SCAN relaxation of the glass in our DFT code, 6 runs (108 atoms): 240 to 844 s each on 16 vCPUs (AMD EPYC, Intel Xeon).", "levels of the glass in our DFT code, once with HSE06 and twice with dielectric-dependent PBE0, 6 runs (108 atoms): 323 to 597 s each on 16 vCPUs (AMD EPYC, Intel Xeon).", "melt and quench of the insulator on the channel with PET-MAD, 10 runs (250 atoms): 665 to 2,977 s each on 16 vCPUs (AMD EPYC, Intel Xeon).", "r²SCAN relaxation of the stack in our DFT code, 10 runs (250 atoms): 241 to 758 s each on 16 vCPUs (AMD EPYC, Intel Xeon)."]}